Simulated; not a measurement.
{"formula": "Sr3Ga2P4", "space_group": "C2/c", "property": "point defect", "of": {"defect": "interstitial P"}, "method": {"name": "r²SCAN supercell at one k-point, searched from several starting structures in PBEsol, corrected for its size, and set against HSE06's band edges", "program": "VASP 6.6.1, with our DFT code for the band edges and the permittivity, and pydefect 0.10.1 for the correction", "known_error": "This sort of defect wasn't checked systematically, but donors' levels deeper than 0.1 eV were 0.4 eV from measured ones on average, and anion vacancies' 0.6 eV; formation energies were 0.5 eV off for Schottky and Frenkel pairs, nearly all in halides, and a like calculation of neutral oxygen vacancies was 0.8 eV off."}, "notes": ["Charges from +1 to −3 were calculated, in a supercell of 54 atoms whose images lie 10.2 Å apart. There, at one mean-value k-point, away from Γ, VASP relaxed 16 defect structures with PBEsol, and then, with r²SCAN, the best at each charge that the defect held. A relaxation stops, often at its first step in the second functional, once it is predicted to gain under 4 meV more in the first or 8 meV in the second, and that gain is counted. One that runs out of steps may have up to 50 meV left. The size correction (after Kumagai and Oba) uses a static permittivity of 14.8 to 18.5 by axis.", "Each charge's spin was chosen at a k-point that splits degenerate levels, and in PBEsol unless another came close there, so a higher one may be the true one. Only its likeliest places were calculated, so a lower one may have been missed. Only the nearest neighbours are listed, so longer bonds may be left out.", "The remaining notes are on the crystal's structure and ground state.", "The gap in r²SCAN is typically 20 to 30% too narrow, by our tests."], "caution": "Some of these results are doubtful; see the notes after them.", "values": {"host_band_gap_eV": 1.77, "stable_charges": [1, 0, -1], "transition_levels": [{"charges": "+1/0", "above_valence_band_eV": 0.49, "below_conduction_band_eV": 1.28}, {"charges": "0/-1", "above_valence_band_eV": 0.75, "below_conduction_band_eV": 1.03}], "formation_energy_with_fermi_level_at_valence_band_top_eV": {"+1": 0.79, "0": 1.28, "-1": 2.03}, "formation_energy_with_fermi_level_in_mid_gap_eV": 1.14, "growth_for_these_energies": {"favours_the_defect": "most", "chemical_potentials_from_elements_at_0_K_eV": {"P": -0.33}, "in_equilibrium_with": ["solid GaP from the Materials Project", "solid Sr₃P₄ from the Materials Project"]}, "opposite_growth": {"chemical_potentials_from_elements_at_0_K_eV": {"P": -1.0}, "in_equilibrium_with": ["solid Sr₃GaP₃", "solid SrGa₄ from the Materials Project"], "adds_to_formation_energy_eV": 0.68}, "unpaired_electrons": {"+1": 0, "0": 1, "-1": 0}, "capture_of_a_carrier": {"charge_before": 0, "captures": "electron", "zero_phonon_line_eV": 1.03, "relaxation_energy_eV": 0.43, "mean_phonon_energy_meV": 31, "huang_rhys_factor": null, "classical_barrier_to_nonradiative_capture_eV": 0.21, "emission_peak_if_radiative_eV": 0.6, "emission_width_at_300_K_eV": 0.37}}, "structure": {"cell": {"a": 13.201, "b": 10.219, "c": 6.661, "beta": 90.41}, "sites": [["Sr", "4e", 0, 0.1003, 0.25], ["Sr", "8f", 0.1235, 0.3712, 0.5393], ["Ga", "8f", 0.2037, 0.1205, 0.9174], ["P", "8f", 0.1194, 0.3231, 0.0224], ["P", "8f", 0.1581, 0.0817, 0.5757]], "relaxed_in": "r²SCAN", "starting_structure": "a calculated one from the Materials Project"}, "ground_state": {"method": "r²SCAN", "program": "our DFT code", "energy_above_hull_meV_per_atom": 0, "magnetic_order": "none"}, "notes_on_the_results": {"notes": ["Aligned by the mean electrostatic potential, HSE06's valence-band top lies 0.24 eV below r²SCAN's, and its conduction-band bottom 0.11 eV above r²SCAN's, whose gap is 1.42 eV with the supercell's settings. Unless it is said below, a deep level stays put while those edges move, so its depth changes by that edge's shift.", "At a charge of −1, it has 1 P at 2.16 Å and 1 Ga at 2.31 Å, and one P atom has moved 1.0 Å away from it. At a charge of 0, with one unpaired electron and 72% of the atoms' spin on three P, it has 2 P at 2.29 to 2.67 Å. At a charge of +1, it has 2 P at 2.25 to 2.35 Å.", "From its element at 0 K, whatever else that would form, it costs 0.33 eV less.", "At a charge of 0 the defect can capture an electron from the conduction-band bottom, which frees 1.03 eV. The atoms then move, by 12.0 amu^½ Å in mass-weighted distance, and give 0.43 eV to phonons, so the emission peaks at 0.60 eV. Of that relaxation, 0.12 eV is the correction for the cell's size, mostly for the ions' polarisation beyond it. The motion and its forces are only those within the cell. By the forces that set off that motion, the phonons' mean energy is 31 meV, and so the Huang–Rhys factor is 14. That makes the band 0.27 eV wide at half its height in the cold, and 0.37 eV at 300 K. The two states' parabolas cross 0.21 eV up, which is the classical barrier to capture without light. Any error in HSE06's gap passes into these energies. Stiff modes rule the phonons' mean energy, and far softer ones the atoms' motion, so that Huang–Rhys factor can't be trusted. In our tests in GaN, this method's emission peaks were 0.15 to 0.9 eV too low.", "With the Fermi level at the valence-band top, the formation energy is 7.32 eV at a charge of −3. By these runs that charge is never stable, and in a larger cell the defect may not keep it.", "The remaining notes are on the crystal's structure and ground state.", "Learned potentials relaxed some other structures of this formula and put them higher, and DFT didn't calculate them, so one may still be lower."]}, "run_times": {"this_property": ["Our DFT code, r²SCAN single point (18 atoms, 24 k-points): 11 s on 4 vCPUs (AMD EPYC).", "Our DFT code, HSE06 single point with band energies (18 atoms, 36 k-points, bands at 4 k-points): 2.8 min on 32 vCPUs (AMD EPYC).", "Our DFT code, r²SCAN single point with band energies (18 atoms, 50 k-points, bands at 4 k-points): 15 s on 4 vCPUs (AMD EPYC).", "Our DFT code, r²SCAN DFPT Γ-point phonons, permittivity and Born charges with their ground state (18 atoms, 32 k-points, further k-points of its own for the field's response): 2.4 min on 16 vCPUs (AMD EPYC).", "pydefect, finite-size charge corrections, 24 runs: 2 to 3 s each on 4 vCPUs (AMD EPYC), summing to 67 s.", "Its runs, timed or not, include those on the perfect crystal, and any on an element, but not those behind its hull of competing phases."]}}